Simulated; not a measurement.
{"formula": "ScNi2Zn3", "space_group": "P6/mmm", "property": "electric field gradients and quadrupole couplings", "method": {"name": "r²SCAN", "program": "our DFT code", "known_error": "In our tests on 74 crystals, 83 quadrupole couplings of various elements lay typically 10% from the measured ones, and within 25% four times in five, though small ones can be far off."}, "notes": ["The gradients are for atoms at rest. Vzz is the tensor's principal value of largest size. A coupling is the size of eQVzz/h, for the isotope's tabulated quadrupole moment Q (Stone, IAEA, INDC(NDS)-0833, 2021).", "The gradient at Ni is less sure than the known error says. In our repeats of gradients over 0.3 × 10²¹ V/m² that passed our other checks, our DFT code's and VASP's sizes differed by over a quarter at 17 of 48 sites of Ni and 12 of 44 of Ir, against 4% of all others."], "caution": "Some of these results are doubtful; see the notes after them.", "structure": {"cell": {"a": 4.925, "c": 4.034}, "sites": [["Sc", "1a", 0, 0, 0], ["Ni", "2c", "1/3", "2/3", 0], ["Zn", "3g", 0.5, 0, 0.5]], "relaxed_in": "r²SCAN", "starting_structure": "a calculated one from the Alexandria database"}, "values": {"sites": {"Sc": {"Vzz_1e21_V_per_m2": 5.79, "asymmetry": 0.0, "Vzz_axis": "along c", "isotope": "45Sc", "quadrupole_coupling_size_MHz": 30.8, "highest_NQR_line_MHz": 6.6}, "Ni": {"Vzz_1e21_V_per_m2": 2.29, "asymmetry": 0.0, "isotope": "61Ni", "quadrupole_coupling_size_MHz": 8.96, "highest_NQR_line_MHz": 4.48}, "Zn": {"Vzz_1e21_V_per_m2": 6.69, "asymmetry": 0.53, "isotope": "67Zn", "quadrupole_coupling_size_MHz": 19.7, "highest_NQR_line_MHz": 5.64}}}, "ground_state": {"method": "r²SCAN", "program": "our DFT code", "energy_above_hull_meV_per_atom": 18, "magnetic_order": "none"}, "notes_on_the_results": {"notes": ["At Ni and Zn, a coarser mesh of k-points may change the gradient by up to a quarter, or by 0.04 × 10²¹ V/m² where it is small.", "The remaining notes are on the crystal's structure and ground state.", "The crystal lies 18 meV per atom above another structure of this formula, one from our own calculations in space group Imm2."]}, "run_times": {"this_property": ["Our DFT code, r²SCAN single point with electric field gradients, 2 runs (6 atoms): 19 s (2,704 k-points) and 43 s (5,780 k-points) on 4 vCPUs (AMD EPYC)."]}}